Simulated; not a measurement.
{"formula": "Rb2PmBiS4", "space_group": "P2/m", "property": "Bader charges", "method": {"name": "r²SCAN+rVV10, with Bader's analysis of the density", "program": "our DFT code", "known_error": "In our tests on ten compounds of lanthanides with 4f in the core, our DFT code's charge on the lanthanide was 0.03 to 0.08 e higher than VASP's, and no other element's differed by more."}, "notes": ["Sites are numbered by element in the order of the structure's list, and are given only where an element's atoms differ by 0.05 e or more.", "A Bader charge is not an oxidation state: in a salt it's usually smaller, and in an alloy it also counts how the atoms share the space.", "Our own script averages the atoms' charges, and gives any maximum of the density on a bond between two like atoms of a non-metal or metalloid to those atoms.", "The values leave out spin–orbit coupling.", "The remaining notes are on the crystal's structure and ground state.", "Pm is calculated as trivalent, with its 4f electrons held in the core, so their moment and levels are left out. Its PAW file is pslibrary's, regenerated with an added f projector that was set by agreement with VASP.", "Without spin–orbit coupling, the gap in r²SCAN+rVV10 of a compound of Pb, Bi or Po can be far wider than the real one, as it is in PbTe and Bi₂Te₃.", "With spin–orbit coupling a gap in r²SCAN+rVV10 is usually too narrow, so it needn't be nearer the real one than the gap without.", "The ground state's values with spin–orbit coupling are our DFT code's without it, plus the changes that VASP finds in r²SCAN, since our DFT code can't add it with our PAW files that hold 4f electrons in the core."], "caution": "The crystal's structure or ground state is in some doubt; see the notes after the results.", "values": {"mean_charges_e": {"Rb": 0.8, "Pm": 1.96, "Bi": 1.39, "S": -1.23}, "charges_of_unlike_sites_e": {"S1": -1.28, "S2": -1.19}, "mean_basin_volumes_Å3": {"Rb": 27.6, "Pm": 18.7, "Bi": 22.4, "S": 32.9}}, "structure": {"cell": {"a": 7.204, "b": 4.146, "c": 7.987, "beta": 107.36}, "sites": [["Rb", "1a", 0, 0, 0], ["Rb", "1e", 0.5, 0.5, 0], ["Pm", "1f", 0, 0.5, 0.5], ["Bi", "1g", 0.5, 0, 0.5], ["S", "2m", 0.2323, 0, 0.6998], ["S", "2n", 0.2649, 0.5, 0.2985]], "relaxed_in": "r²SCAN+rVV10", "starting_structure": "a calculated one from the Alexandria database"}, "ground_state": {"method": "r²SCAN+rVV10", "program": "our DFT code", "energy_above_hull_meV_per_atom": 0, "magnetic_order_without_4f_moments": "none"}, "notes_on_the_results": {"notes": ["The remaining notes are on the crystal's structure and ground state.", "The ground state's band edges weren't searched for again with spin–orbit coupling, so its gap with that may be too wide."]}, "run_times": {"this_property": ["Our DFT code, r²SCAN+rVV10 single point with Bader charges (8 atoms, 168 k-points): 11 s on 4 vCPUs (AMD EPYC)."]}}